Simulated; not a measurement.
{"material": "amorphous SiO₂/largely crystalline HfO₂ with an oxide layer of 50% Al and 50% Tc", "family": "dipole layers between amorphous silica and largely crystalline hafnia", "design": {"dopant": "Tc", "codopant": "Al", "share": 50}, "added_cations_1e14_per_cm2": {"Al": 3.63, "Tc": 3.63}, "method": "Learned potentials made this structure. NEP89 quenched the two films, and PET-MAD relaxed them, and then, with every mass set to 25 u, melted the middle of the stack at 5000 K, held it at 3200 K for 4.5 ps, cooled it to 1400 K in 9 ps and then to 100 K, and relaxed it. r²SCAN at 500 eV (PAW, Γ point, dipole correction) then relaxed it for up to 12 steps, towards 0.12 eV/Å. Atoms tagged 0 stayed where the potentials put them, and those tagged 2 moved as one body. The undoped stacks' and crystalline oxides' values were calculated beforehand in the DFT code, with the same PAW files. A threshold shift is the vacuum step of a blank, which is the same stack with a layer of HfO₂, less this stack's. In trials with Tc alone, no chain of bonds joined the silica to the hafnia in 8 of 11 cells. The shift of such a cell is that of two separate faces with the oxide between them, and not of a bonded gate stack.", "check_against_measurements": "This method missed its check: for six elements, differences between mean shifts were 0.32 V off, where 0.25 was allowed and predicting no change gives 0.44. That supports a large change's direction, and not its size. The other quantities are unchecked. Measured with Al alone, in other stacks: +40 mV for each 10¹⁴/cm² (Suarez-Segovia et al., IEEE Electron Device Letters), and +0.12 V for 0.56 nm of its oxide (Zheng et al., IEEE Transactions on Electron Devices, 2022). No measured shift was compared for Tc.", "limits": "There is no silicon channel, gate metal or fixed charge, and the layer was put at the interface by hand. The potentials have no explicit long-range electrostatics. PET-MAD's energies favour large dipoles more than r²SCAN's do, so it probably exaggerates differences between layers. The slab's free faces can set its gap. The melt's height is fixed by an assumed volume for each oxide, which the added thickness mostly repeats.", "note": "This is one small glass. Its step scatters from glass to glass by 0.6 to 1.2 V, depending on the layer, so only the mean of many is a prediction. A state's shares are as the DFT code divides it among the atoms, and another division would give other shares.", "zero_of_the_shifts": "The blank only adds HfO₂ to HfO₂, which should shift nothing, yet its vacuum step lies 0.26 ± 0.05 V from that of the stack with no layer, for an unknown cause. So the zero of these shifts is unsure by about that much, and those from the blank were mostly more negative than the measured ones.", "left_out_of_the_mean_because": "the gap was under 0.2 eV", "r2SCAN": {"vacuum_step_hafnia_less_silica_eV": 0.631, "slab_gap_eV": 0.043, "highest_filled_state_shares": {"O": 0.95, "Si": 0.0, "Hf": 0.05, "Al": 0.0, "Tc": 0.0}, "lowest_empty_state_shares": {"O": 0.5, "Si": 0.01, "Hf": 0.0, "Al": 0.0, "Tc": 0.49}, "threshold_shift_V": -2.239, "largest_force_left_eV_per_angstrom": 2.028, "dopants": {"Al": {"effective_coordination_number": 4.02, "oxygen_bond_angstrom": 1.801, "share_of_its_oxygens_on_Si": 0.44, "share_of_its_oxygens_on_Hf": 0.75}, "Tc": {"effective_coordination_number": 3.91, "oxygen_bond_angstrom": 1.716, "share_of_its_oxygens_on_Si": 0.12, "share_of_its_oxygens_on_Hf": 0.44}}, "Si_O_Si_bridges": 43, "oxygens_on_one_Si": 10, "O_O_bonds": 0}, "structure_from_the_learned_potentials": {"cell_angstrom": [10.5, 10.5, 30.0], "elements": "O O O Si O Si O Si O O O Si Si O Si O Si O O Si O O O Si Si O O O Si Si O Si O Si O Si O Si O Si O O Si O Si O O O O Si O O O O O O O O O O Si O Si O Si O O O O O Si O Hf Hf O Hf O O O O O O Hf O Hf Hf O Hf O Hf O O O O O Hf Hf Hf O O Hf O Hf O O O O Hf Hf O O O Hf O O O Hf O O Hf O O O Hf O O O O O O Hf O Hf O O O Hf O O Hf O O Hf O Al O O O Tc O O O O O Al O O O Al Tc O O Al O O Tc O O O O O Tc", "tags": "1110100110100011111010010000001110010101011001001011010100111100100011102221121221221211112211121112121211212121221211222122212121112122121212211111111111111111111111111111", "positions_angstrom": [[2.638, 5.902, 9.869], [2.701, 1.167, 12.123], [2.201, 10.069, 9.988], [3.048, 6.274, 8.378], [5.853, 5.938, 9.813], [3.704, 4.766, 5.913], [3.866, 1.414, 7.423], [3.352, 0.203, 10.967], [3.173, 7.453, 17.505], [5.513, 8.206, 5.298], [6.918, 5.143, 12.116], [8.765, 9.824, 6.231], [5.03, 0.634, 8.24], [2.208, 0.648, 5.474], [0.963, 10.047, 15.535], [4.03, 9.414, 11.673], [5.636, 7.284, 8.922], [6.535, 9.581, 12.235], [8.406, 1.432, 9.757], [8.962, 6.721, 6.422], [4.292, 4.727, 11.548], [8.94, 5.704, 7.702], [10.147, 10.12, 5.386], [2.717, 4.845, 11.087], [7.987, 1.631, 8.217], [7.657, 6.452, 5.451], [0.04, 3.918, 8.859], [5.44, 9.821, 7.348], [5.764, 9.775, 5.741], [8.961, 4.293, 8.498], [6.077, 1.295, 15.239], [5.432, 8.677, 11.465], [1.139, 1.624, 8.724], [3.611, 1.467, 5.823], [2.461, 5.691, 5.31], [5.558, 5.713, 11.396], [8.666, 0.412, 7.42], [8.998, 1.598, 11.242], [1.766, 6.825, 7.557], [1.123, 0.04, 8.91], [6.324, 6.992, 7.495], [8.291, 4.457, 9.976], [1.886, 1.676, 13.579], [6.371, 1.542, 8.29], [6.106, 6.777, 5.89], [8.905, 0.224, 12.116], [8.414, 3.063, 7.568], [5.112, 5.533, 5.487], [10.263, 9.905, 9.608], [1.471, 6.856, 5.948], [5.982, 8.532, 9.912], [0.673, 8.316, 11.888], [4.819, 0.511, 5.146], [1.824, 5.376, 12.283], [8.879, 8.308, 6.827], [7.263, 9.279, 19.067], [3.632, 4.993, 7.533], [3.628, 3.132, 5.5], [8.496, 8.366, 10.964], [10.496, 2.161, 10.982], [8.11, 9.324, 12.317], [5.329, 7.173, 12.078], [1.202, 9.896, 5.893], [1.726, 8.403, 5.413], [8.254, 4.34, 11.608], [1.096, 9.805, 7.497], [4.09, 7.516, 8.576], [7.354, 10.024, 5.414], [8.177, 2.772, 12.003], [2.185, 3.452, 10.408], [0.844, 2.843, 9.767], [10.402, 6.494, 5.68], [4.242, 9.279, 24.42], [9.499, 9.274, 24.432], [5.388, 0.526, 24.854], [8.443, 9.162, 20.713], [9.637, 2.07, 18.803], [0.462, 2.274, 23.035], [10.047, 9.194, 15.811], [5.714, 5.778, 23.035], [5.385, 4.029, 24.849], [5.929, 7.688, 17.445], [4.238, 5.775, 24.419], [8.244, 2.274, 22.849], [2.881, 2.334, 20.762], [1.58, 0.526, 23.317], [9.441, 4.205, 20.163], [8.401, 8.1, 17.558], [1.864, 8.663, 15.441], [8.222, 5.834, 20.658], [0.465, 9.276, 23.037], [8.24, 5.778, 22.848], [1.587, 2.215, 19.264], [8.069, 6.582, 18.817], [3.844, 2.444, 17.362], [1.574, 7.525, 23.313], [0.393, 3.763, 18.611], [0.622, 7.611, 19.307], [7.172, 7.556, 21.275], [2.948, 0.531, 24.793], [0.409, 0.479, 19.31], [0.142, 7.52, 24.847], [2.834, 5.626, 20.711], [5.384, 7.526, 24.85], [4.494, 6.715, 19.832], [4.456, 1.615, 19.883], [8.203, 0.526, 24.81], [5.106, 3.125, 18.567], [4.239, 2.275, 24.422], [3.991, 4.08, 20.029], [2.987, 5.772, 22.83], [1.709, 9.301, 19.356], [1.576, 4.024, 23.315], [2.993, 9.287, 22.832], [9.578, 0.5, 20.796], [5.72, 9.279, 23.04], [8.311, 2.385, 20.46], [6.601, 3.62, 17.003], [2.945, 4.027, 24.788], [9.496, 2.272, 24.432], [0.46, 5.773, 23.032], [7.035, 0.399, 21.207], [8.199, 7.526, 24.805], [6.83, 4.027, 23.331], [0.141, 4.023, 24.849], [2.894, 1.992, 14.783], [2.992, 2.274, 22.831], [8.155, 6.93, 15.91], [2.945, 7.528, 24.782], [7.122, 4.08, 21.157], [5.764, 0.051, 19.644], [2.06, 7.558, 21.122], [9.494, 5.772, 24.431], [8.033, 4.429, 14.686], [8.198, 4.025, 24.805], [8.248, 9.284, 22.849], [8.634, 6.432, 14.172], [0.146, 0.523, 24.852], [9.748, 7.417, 20.768], [6.834, 0.527, 23.334], [7.475, 9.646, 16.323], [5.719, 2.276, 23.041], [6.829, 7.527, 23.332], [1.761, 4.006, 21.281], [0.498, 7.616, 15.787], [0.985, 0.387, 14.101], [8.672, 2.05, 15.984], [5.16, 0.026, 17.599], [10.24, 8.326, 10.514], [0.101, 6.199, 14.552], [9.456, 5.073, 12.455], [0.945, 3.025, 13.408], [9.728, 9.211, 18.876], [4.477, 0.629, 9.801], [2.758, 9.301, 20.887], [9.256, 4.403, 17.262], [4.39, 9.42, 20.349], [10.476, 7.178, 17.425], [2.352, 2.152, 16.456], [4.613, 6.816, 18.089], [8.499, 8.281, 13.45], [4.986, 9.293, 15.042], [0.587, 4.732, 13.282], [1.255, 3.464, 16.907], [6.822, 2.067, 19.15], [8.137, 3.605, 16.236], [1.412, 5.644, 19.27], [1.922, 0.479, 21.169], [1.349, 0.604, 16.759], [4.732, 5.162, 17.624], [0.024, 6.972, 9.597], [5.898, 10.312, 16.016]]}, "structure_after_r2SCAN": {"cell_angstrom": [10.5, 10.5, 30.0], "elements": "O O O Si O Si O Si O O O Si Si O Si O Si O O Si O O O Si Si O O O Si Si O Si O Si O Si O Si O Si O O Si O Si O O O O Si O O O O O O O O O O Si O Si O Si O O O O O Si O Hf Hf O Hf O O O O O O Hf O Hf Hf O Hf O Hf O O O O O Hf Hf Hf O O Hf O Hf O O O O Hf Hf O O O Hf O O O Hf O O Hf O O O Hf O O O O O O Hf O Hf O O O Hf O O Hf O O Hf O Al O O O Tc O O O O O Al O O O Al Tc O O Al O O Tc O O O O O Tc", "tags": "1110100110100011111010010000001110010101011001001011010100111100100011102221121221221211112211121112121211212121221211222122212121112122121212211111111111111111111111111111", "positions_angstrom": [[2.678, 5.877, 9.869], [2.674, 1.082, 11.96], [2.268, 9.934, 9.898], [3.048, 6.274, 8.378], [5.897, 5.909, 9.78], [3.704, 4.766, 5.913], [3.866, 1.414, 7.423], [3.385, 0.095, 10.906], [3.637, 6.423, 16.535], [5.513, 8.206, 5.298], [7.021, 5.122, 12.093], [8.765, 9.824, 6.231], [5.03, 0.634, 8.24], [2.208, 0.648, 5.474], [1.165, 9.821, 15.317], [4.07, 9.34, 11.65], [5.639, 7.264, 8.922], [6.603, 9.489, 12.203], [8.411, 1.384, 9.742], [8.962, 6.721, 6.422], [4.404, 4.616, 11.456], [8.94, 5.704, 7.702], [10.147, 10.12, 5.386], [2.821, 4.77, 11.042], [7.987, 1.631, 8.217], [7.657, 6.452, 5.451], [0.04, 3.918, 8.859], [5.44, 9.821, 7.348], [5.764, 9.775, 5.741], [8.961, 4.293, 8.498], [6.375, 0.798, 14.505], [5.471, 8.603, 11.468], [1.174, 1.601, 8.723], [3.611, 1.467, 5.823], [2.461, 5.691, 5.31], [5.638, 5.648, 11.366], [8.666, 0.412, 7.42], [9.018, 1.534, 11.22], [1.766, 6.825, 7.557], [1.165, 0.02, 8.908], [6.324, 6.992, 7.495], [8.251, 4.394, 9.941], [1.931, 1.526, 13.446], [6.371, 1.542, 8.29], [6.106, 6.777, 5.89], [8.967, 0.132, 12.051], [8.414, 3.063, 7.568], [5.112, 5.533, 5.487], [10.302, 9.904, 9.624], [1.471, 6.856, 5.948], [6.007, 8.498, 9.905], [0.695, 8.207, 11.833], [4.819, 0.511, 5.146], [1.981, 5.267, 12.275], [8.879, 8.308, 6.827], [7.757, 9.058, 18.613], [3.632, 4.993, 7.533], [3.628, 3.132, 5.5], [8.542, 8.299, 10.886], [10.499, 2.131, 10.94], [8.173, 9.237, 12.299], [5.359, 7.092, 12.049], [1.202, 9.896, 5.893], [1.726, 8.403, 5.413], [8.313, 4.249, 11.565], [1.096, 9.805, 7.497], [4.09, 7.516, 8.576], [7.354, 10.024, 5.414], [8.174, 2.69, 11.975], [2.229, 3.415, 10.34], [0.86, 2.83, 9.747], [10.402, 6.494, 5.68], [4.706, 8.947, 24.006], [9.963, 8.942, 24.018], [5.853, 0.194, 24.44], [8.902, 8.843, 20.331], [10.082, 1.729, 18.509], [0.926, 1.942, 22.622], [10.318, 8.871, 15.651], [6.178, 5.446, 22.621], [5.849, 3.697, 24.435], [6.132, 7.632, 17.09], [4.702, 5.444, 24.006], [8.709, 1.942, 22.435], [3.339, 2.019, 20.344], [2.044, 0.194, 22.904], [9.874, 3.908, 19.828], [8.863, 7.949, 17.215], [2.127, 8.512, 15.063], [8.653, 5.547, 20.27], [0.929, 8.944, 22.623], [8.704, 5.446, 22.434], [2.046, 1.919, 18.833], [8.574, 6.404, 18.467], [4.122, 2.325, 17.021], [2.039, 7.193, 22.9], [0.765, 3.447, 18.322], [1.05, 7.271, 18.987], [7.585, 7.249, 20.853], [3.413, 0.199, 24.379], [0.9, 0.143, 18.964], [0.606, 7.188, 24.433], [3.261, 5.288, 20.302], [5.848, 7.194, 24.437], [4.636, 6.5, 19.189], [4.904, 1.302, 19.452], [8.667, 0.194, 24.397], [5.56, 2.789, 18.152], [4.703, 1.944, 24.008], [4.45, 3.786, 19.608], [3.452, 5.44, 22.417], [2.208, 8.93, 18.929], [2.04, 3.692, 22.901], [3.458, 8.955, 22.418], [10.052, 0.144, 20.453], [6.184, 8.947, 22.626], [8.745, 2.048, 20.111], [6.932, 2.695, 16.363], [3.409, 3.695, 24.374], [9.961, 1.94, 24.018], [0.924, 5.441, 22.618], [7.482, 0.083, 20.789], [8.663, 7.195, 24.391], [7.294, 3.695, 22.917], [0.606, 3.691, 24.436], [3.044, 1.731, 14.562], [3.456, 1.942, 22.417], [8.309, 6.641, 15.729], [3.41, 7.196, 24.369], [7.554, 3.767, 20.752], [6.226, -0.242, 19.223], [2.505, 7.234, 20.73], [9.958, 5.44, 24.017], [8.357, 4.195, 14.439], [8.663, 3.693, 24.391], [8.713, 8.952, 22.436], [8.787, 6.237, 14.011], [0.61, 0.191, 24.438], [10.198, 7.108, 20.473], [7.298, 0.195, 22.921], [7.785, 9.349, 15.848], [6.183, 1.944, 22.627], [7.293, 7.195, 22.918], [2.196, 3.664, 20.855], [0.904, 7.339, 15.503], [1.02, 0.235, 13.936], [9.282, 1.712, 15.386], [5.619, -0.001, 17.138], [10.271, 8.29, 10.456], [0.28, 6.014, 14.335], [9.618, 4.936, 12.246], [1.03, 2.889, 13.302], [10.214, 8.896, 18.564], [4.5, 0.583, 9.782], [3.237, 8.961, 20.473], [9.36, 3.914, 17.07], [4.867, 9.129, 19.941], [10.924, 6.843, 17.096], [2.596, 1.924, 16.253], [5.067, 6.368, 17.496], [8.598, 8.135, 13.343], [5.205, 8.853, 14.798], [0.707, 4.596, 13.193], [1.441, 3.227, 16.522], [7.29, 1.773, 18.778], [8.5, 3.109, 15.834], [1.823, 5.322, 18.9], [2.39, 0.152, 20.727], [1.598, 0.324, 16.567], [5.858, 4.8, 17.326], [0.054, 6.976, 9.486], [6.202, 9.989, 15.552]]}, "run_times": ["melt and quench of 2 cells with the learned potential PET-MAD, 64 runs (172 atoms): 3,551 to 6,414 s each on 4 vCPUs (AMD EPYC, Intel Xeon).", "r²SCAN relaxation, 128 runs (172 atoms): 168 to 1,793 s each on 16 vCPUs (AMD EPYC, Intel Xeon).", "HSE06 single point, 2 runs (172 atoms): 1,101 to 1,253 s each on 16 vCPUs (AMD EPYC, Intel Xeon)."]}